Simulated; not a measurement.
{"series": "Ni between the atoms in Al2O3, at each charge, as a scatterer of heat", "what_changes": "the charge", "about": "These values are gathered from the members' own records, and the series may have further members that aren't given here. A pair of members is compared in the methods that have both. The methods disagree on it if two put it in opposite orders, each by more than any stated margin, and it's otherwise too close to tell if one is within that margin. Signs are counted likewise. A percentage is null where the mean size is within the margin. Agreement between methods doesn't show that they're right.", "quantities": [{"quantity": "the thermal resistivity that 1e20 defects per cm³ add at 300 K, in m K/kW", "methods_and_checks": ["Each value is from VASP's force constants in that method, our T-matrix for one defect, and phono3py's Boltzmann equation, with our own sum over the three lowest branches. HSE06 and PBEsol take part of their force constants from r²SCAN, so the three aren't independent. Scattering by free carriers is left out, and for dopants that give them the measured added resistivity is typically four times r²SCAN's. For other impurities r²SCAN's is typically off by a factor of 1.6, either way. Both missed our pass mark of 1.5. Defects nearly always lower the conductivity, so the tally of signs says little here."], "members": [{"member": "a charge of +2", "r²SCAN": 7.47, "HSE06": 7.54, "PBEsol": 7.93}, {"member": "a charge of 0", "r²SCAN": 13.3, "HSE06": 13.2, "PBEsol": 13.1}], "agreement": {"all methods": {"on_each_member's_sign": {"agree": 2, "disagree": 0}, "on_each_pair's_order": {"agree": 1, "disagree": 0}}, "HSE06 against r²SCAN": {"on_each_member's_sign": {"agree": 2, "disagree": 0}, "on_each_pair's_order": {"agree": 1, "disagree": 0}, "mean_difference": -0.015, "mean_absolute_difference_as_percent_of_the_mean_size": 0.8, "mean_absolute_difference_in_changes_between_members_as_percent_of_their_mean_size": 2.9}, "PBEsol against r²SCAN": {"on_each_member's_sign": {"agree": 2, "disagree": 0}, "on_each_pair's_order": {"agree": 1, "disagree": 0}, "mean_difference": 0.13, "mean_absolute_difference_as_percent_of_the_mean_size": 3.2, "mean_absolute_difference_in_changes_between_members_as_percent_of_their_mean_size": 11.3}}}, {"quantity": "the fall in the conductivity, as a mean over directions, at 300 K with 1e20 defects per cm³, in per cent", "methods_and_checks": ["Each value is from VASP's force constants in that method, our T-matrix for one defect, and phono3py's Boltzmann equation, with our own sum over the three lowest branches. HSE06 and PBEsol take part of their force constants from r²SCAN, so the three aren't independent. Scattering by free carriers is left out, and for dopants that give them the measured added resistivity is typically four times r²SCAN's. For other impurities r²SCAN's is typically off by a factor of 1.6, either way. Both missed our pass mark of 1.5. Defects nearly always lower the conductivity, so the tally of signs says little here."], "members": [{"member": "a charge of +2", "r²SCAN": 22.5, "HSE06": 21.7, "PBEsol": 22.2}, {"member": "a charge of 0", "r²SCAN": 34.1, "HSE06": 32.5, "PBEsol": 31.9}], "agreement": {"margin": 1.0, "all methods": {"on_each_member's_sign": {"agree": 2, "disagree": 0}, "on_each_pair's_order": {"agree": 1, "disagree": 0}}, "HSE06 against r²SCAN": {"on_each_member's_sign": {"agree": 2, "disagree": 0}, "on_each_pair's_order": {"agree": 1, "disagree": 0}, "mean_difference": -1.2, "mean_absolute_difference_as_percent_of_the_mean_size": 4.2, "mean_absolute_difference_in_changes_between_members_as_percent_of_their_mean_size": 6.9}, "PBEsol against r²SCAN": {"on_each_member's_sign": {"agree": 2, "disagree": 0}, "on_each_pair's_order": {"agree": 1, "disagree": 0}, "mean_difference": -1.25, "mean_absolute_difference_as_percent_of_the_mean_size": 4.4, "mean_absolute_difference_in_changes_between_members_as_percent_of_their_mean_size": 16.4}}}]}